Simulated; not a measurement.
{"formula": "NaV3O7", "space_group": "C2", "property": "refractive index and optical absorption", "method": {"name": "r²SCAN+U by independent particles, moved to HSE06's gap, without excitons, local fields, phonons or spin–orbit coupling", "program": "dft", "known_error": "We have no test on magnets, and in our tests on 54 other crystals with direct gaps over 1.2 eV, it missed the refractive index measured below the gap by 3% on average."}, "notes": ["HSE06 can hold up moments and open a false gap in a compound that is really a metal, as many with one d electron or a mixed valence are.", "The onsets share the error of HSE06's gap. In our tests on seven magnetic oxides of Ti or V, HSE06's gap was 0.9 to 2.2 eV wider than the measured one.", "The remaining notes are on the crystal's structure and ground state.", "In our tests on oxides, the gap in r²SCAN with a U missed measured ones by 0.5 eV on average, and was about as often too wide as too narrow.", "r²SCAN+U can choose the wrong magnetic order, or give one to a crystal that really has none."], "caution": "Some of these results are doubtful; see the notes after them.", "structure": {"cell": {"a": 7.155, "b": 8.337, "c": 4.782, "beta": 102.83}, "sites": [["Na", "2a", 0, 0, 0], ["V", "2a", 0, 0.6146, 0], ["V", "4c", 0.2089, 0.2675, 0.4163], ["O", "2b", 0, 0.1784, 0.5], ["O", "4c", 0.1216, 0.7867, 0.2746], ["O", "4c", 0.1474, 0.4449, 0.2537], ["O", "4c", 0.2197, 0.6376, 0.8127]], "relaxed_in": "r²SCAN+U (U = 1 eV on V)", "starting_structure": "a calculated one from the Open Quantum Materials Database"}, "values": {"refractive_index_at_long_wavelengths": 2.2, "electronic_permittivity": 4.83, "refractive_index_at_589_nm": 2.4, "refractive_index_at_589_nm_by_polarisation": {"nearly perpendicular to the bc plane": 2.37, "along b": 2.41, "at 7° from c": 2.42}, "birefringence_at_long_wavelengths": 0.064, "birefringence_at_589_nm": 0.049, "abbe_number": null, "onset_of_direct_absorption_at_1_per_μm_eV": 2.4, "onset_above_band_gap_eV": 0.21, "onset_of_direct_absorption_at_10_per_μm_eV": 2.59, "direct_absorption_at_589_nm_per_μm": 0, "efficiency_of_an_ideal_solar_cell_0.5_μm_thick_by_direct_absorption_percent": 13.1}, "ground_state": {"method": "r²SCAN+U", "program": "dft", "energy_above_hull_meV_per_atom": 9, "magnetic_order": "ferromagnetic"}, "notes_on_the_results": {"notes": ["Every transition is moved up by 1.24 eV, which makes the least direct gap 2.36 eV, as in HSE06. The band gap in HSE06 is 2.19 eV, and without phonons nothing is absorbed between the two.", "The transition across r²SCAN+U's least direct gap, at Γ, is forbidden or nearly so: its Kane energy 2|p|²/m is under 0.01 eV. The first transition at that point whose mean Kane energy is 1 eV or more lies 2.58 eV higher.", "Some polarisation reaches 1 per μm at 2.37 eV, and at 2.46 eV all of them do, a spread of 0.09 eV. The first polarisation lies at 35° from c and the last at 34° from a, 78° apart.", "Up to 9 eV, the mean ε₂, smoothed by 0.1 eV, has peaks of 3.2 at 3.2 eV, 1.2 at 4.0 eV, 5.7 at 5.4 eV and 4.8 at 8.1 eV.", "The mean index rises by 0.4039 from 656 to 486 nm, for an Abbe number of 3.5, which doesn't count, since the crystal absorbs at or near those wavelengths.", "Sunlight (AM1.5G) offers 10.8 mA/cm² above the band gap of 2.19 eV, of which a film 500 nm thick on a mirror, with no reflection at its front, absorbs 7.5 by direct transitions. With only the radiative loss of a perfect absorber with that gap, a film's efficiency would be 13.1%. That is as uncertain as the absorption near the edge.", "The shift exceeds the gap that it corrects, so the strength of the absorption near the edge is uncertain. Where that absorption is strong, the index is uncertain too, even at long wavelengths. In a magnet one shift for all transitions is crude, and those within an ion's own shell, which colour many such crystals, are missing."]}, "run_times": {"this_property": ["HSE06 single point with band energies (11 atoms, 54 k-points, bands at 8 k-points, spin-polarised): 52 s on 16 vCPUs (AMD EPYC).", "r²SCAN+U single point with independent-particle optics, 2 runs (11 atoms, 384 k-points, spin-polarised): 27 s (1 k-point for the optics, 30 empty bands) and 3.6 min (47 empty bands, k·p interpolation between the k-points) on 16 vCPUs (AMD EPYC).", "Together these used 79 vCPU-minutes."]}}